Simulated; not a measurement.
{"fragment": "Si2H6", "formula": "Si2H6", "covered_by": "Cl*, 11 in the cell, or 9.5 a nm²", "face": "NiSi₂(111)", "about": "Part of a network of reactions for the thermal atomic layer deposition of NiSi2 on itself. The slab was cut from the crystal at rev-vdW-DF2's lattice (a = 5.437 Å), and is 10.9 Å thick, with its lowest 50% of atoms held and Si outermost. In rev-vdW-DF2 it had the lowest surface energy of 18 endings of 9 low-index faces that aren't polar, each in its smallest cell, at chemical potentials midway between those of the film's equilibria with its two neighbouring solids. In rev-vdW-DF2's tests of this slab with Cl, CO and an adatom, a finer k-mesh than the energies' moved an energy of adsorption by up to 0.02 eV (2.5%), a wider cell (where the site was the same) by 0.009 eV (1.1%), and more held layers by 0.01 eV (1.2%), where the percentages are of those energies' mean size.", "method": "Plane-wave PAW DFT in our DFT code. rev-vdW-DF2 made the structures and vibrations, from starts that learned potentials proposed, and r²SCAN+rVV10, optB88-vdW and RPBE are single points on those structures. optB88-vdW is close kin to rev-vdW-DF2, so their agreement shows little. RPBE has no dispersion, so it binds large fragments too weakly, to the slab and to each other. A star marks what is adsorbed. Energies are electronic, with no zero-point energy unless they say so. PET-MAD ran with D3 dispersion. The slab is Ni36Si72, with its lowest 54 atoms held, in a cell of 1.15 nm² by 30 Å, with a dipole correction. Its k-mesh is 2×2 shifted for structures and 3×3 shifted for energies, which are extrapolated from a Gaussian smearing of 0.2 eV. Each energy had a search for lower electronic states. rev-vdW-DF2's also tested for a magnet, and the other methods have spin only where it found one. In a bond or a structure the slab's atoms are marked (s) and the layer's (l), and z is from the slab's highest atom under the layer alone. Atoms count as bonded within 1.22 times the sum of their covalent radii plus 0.1 Å, and hollows of different stacking aren't told apart. Wavenumbers are with the slab held still, so by the reduced mass the stretch of a bond to one of its atoms is too low, by up to about half where that atom is much the lighter. The layer is held still too, so the stretch of a heavy atom's bond to one of its light atoms can be several times too low. The layer's copies are spectators, and whatever the equation names is added to them. Every structure has that same count, which stay whole on the slab but are arranged anew, and its energy is taken against the layer alone, as its own search arranged it, which needn't be the lowest way. What is added can squeeze the spectators into the rest of a small cell, which can cost more than on a wide face at this coverage. Only a metal atom that is added, bare or in a complex, may bond to spectators, and not if one of its ligands is their like. Any other bond to one counts as another species, and so as another step. Whether such a layer would form, or last at a process's temperature, isn't tested here.", "the_layer_alone_in_rev-vdW-DF2": {"copies_by_their_bonds": {"Cl to 1 Si": 9, "Cl to 1 Ni and 1 Si": 2}, "it_rebuilds_the_face": "It moves atoms of the slab by up to about 1.1 Å."}, "known_errors": ["Against 9 binding energies of H, O and small molecules on Ru, Rh and Ir, derived from measurements, the mean absolute error was 0.33 eV (29% of the mean size) in rev-vdW-DF2, 0.49 (43%) in r²SCAN+rVV10, 0.33 (29%) in optB88-vdW and 0.29 (25%) in RPBE. In rev-vdW-DF2, all of them were too strong. RPBE's error is mostly that of NH₃ and two alkanes, which it binds too weakly or not at all. In rev-vdW-DF2, 7 differences between them of over 0.2 eV (0.61 on average) were 25% off, and 100% had the right sign. So rev-vdW-DF2 missed our pass mark (0.2 eV and 25%, with differences under 50% off and 85% right in sign). Trends between faces are barely tested. No measured case had a halogen, a precursor or a large ligand, or was on Mo or a compound.", "That check is of clean faces. Among spectators only two values were checked, water's binding among O on Ru and CO's barrier to burning among O on Rh (with 0.44 of a layer, against the measured 0.5), and the mean absolute error was 0.18 eV (20% of the mean size) in rev-vdW-DF2, 0.33 (37%) in r²SCAN+rVV10, 0.18 (21%) in optB88-vdW and 0.27 (30%) in RPBE. These are too few for a pass.", "A lower arrangement may exist. A fragment that is no step's reactant has seldom had such a start.", "Of 161 random states and tops on covered faces, a search twice as long from another seed found one lower by over 0.1 eV for 29 (18%), by 1.12 eV at most, and only a higher one for 25. It found one for 1 of the 2 that had none.", "In 14 random cases with no spin in the narrower cells, VASP's r²SCAN+rVV10 gave the saddles' heights over their two ends within 0.008 eV of this program's on average (1.0% of their mean size), and 0.04 eV at worst."], "search": "The learned potential PET-MAD relaxed 112 starts, and then 64 changes to the lowest. The starts brought the free molecule down onto the layer or into a hole in it, or took its poses from the clean face, so a lower form may lie behind a barrier. Another learned potential relaxed the lowest again. DFT relaxed 5 of the proposed structures.", "reaction": "Si2H6(g) → Si2H6*", "its_energy_eV": {"covered": {"rev-vdW-DF2": -0.27, "r²SCAN+rVV10": -0.25, "optB88-vdW": -0.38, "RPBE": 0.14, "range": "0.52 eV, 200% of their mean size (0.13 eV without RPBE)", "signs": "differ, but only by RPBE's"}, "clean": {"rev-vdW-DF2": -0.36, "r²SCAN+rVV10": -0.35, "optB88-vdW": -0.44, "RPBE": 0.2}}, "rise_from_the_clean_face_eV": {"rev-vdW-DF2": 0.09, "r²SCAN+rVV10": 0.1, "optB88-vdW": 0.06, "RPBE": -0.06, "range": "0.16 eV, of values near zero (0.04 eV without RPBE)", "signs": "differ, but only by RPBE's"}, "in_rev-vdW-DF2": {"bonded": "it lies clear of the slab", "bonded_on_the_clean_face": "no bond to the slab", "bonds_to_the_slab_Å": "none, and the nearest contact is 4.41 Å", "own_bonds_Å": {"Si1–H2": 1.49, "Si1–H3": 1.5, "Si1–H4": 1.49, "Si1–Si5": 2.34, "Si5–H6": 1.49, "Si5–H7": 1.49, "Si5–H8": 1.49}, "bader_charge_e": 0.01, "bader_charges_e": {"Si1": 1.94, "H2": -0.65, "H3": -0.65, "H4": -0.64, "Si5": 1.94, "H6": -0.64, "H7": -0.64, "H8": -0.65}, "work_function_eV": {"the_layer_alone": 5.68, "with_it": 5.71}, "wavenumbers_cm-1": "28 30 41 52 60 99 163 353 363 418 607 608 808 884 907 910 922 925 2141 2147 2153 2155 2165 2171", "to_the_nearest_spectators_Å": ["H7–Cl(l) 2.99", "H7–Cl(l) 3.12", "H4–Cl(l) 3.14"], "structure_Å": "Si1 0.00 0.00 4.71; H2 0.56 0.47 6.01; H3 -1.27 0.74 4.44; H4 0.97 0.32 3.63; Si5 -0.42 -2.30 4.81; H6 0.84 -3.07 5.03; H7 -1.06 -2.78 3.55; H8 -1.36 -2.59 5.94; Cl(l) -1.17 -4.87 1.42; Cl(l) -3.04 -1.86 1.32; Cl(l) 2.91 1.51 1.46"}, "notes_on_the_results": {"doubts": ["Si2H6*, with the layer, moves an atom of the slab by about 1.11 Å, so it doesn't simply lie on the face as that was cut."]}, "run_times": ["a search for a fragment's layers with the learned potential PET-MAD (126 atoms): 3,204 s on 16 vCPUs (AMD EPYC).", "anneals by molecular dynamics, and relaxations with a learned potential, and not DFT (119 atoms): 71 s on one shared H100.", "relaxations with a learned potential, and not DFT, 2 runs (119 to 127 atoms): 1 to 2 s each on one shared H100.", "rev-vdW-DF2 relaxation of a slab in our DFT code, 10 runs (119 to 127 atoms): 73 to 456 s each on 16 vCPUs (AMD EPYC, Intel Xeon).", "rev-vdW-DF2 single point on a slab in our DFT code, with a search for lower electronic states, 4 runs (119 to 127 atoms): 76 to 462 s each on 16 vCPUs (AMD EPYC, Intel Xeon).", "a search for a fragment's poses with the learned potential PET-MAD (116 atoms): 408 s on 16 vCPUs (AMD EPYC).", "a search for a fragment's poses among spectators with the learned potential PET-MAD (127 atoms): 921 s on 16 vCPUs (AMD EPYC).", "r²SCAN+rVV10 single point on a slab in our DFT code, with a search for lower electronic states, 2 runs (119 to 127 atoms): 224 to 258 s each on 16 vCPUs (AMD EPYC).", "optB88-vdW single point on a slab in our DFT code, with a search for lower electronic states, 2 runs (119 to 127 atoms): 64 to 74 s each on 16 vCPUs (AMD EPYC).", "RPBE single point on a slab in our DFT code, with a search for lower electronic states, 2 runs (119 to 127 atoms): 46 to 58 s each on 16 vCPUs (AMD EPYC).", "rev-vdW-DF2 force constants of an adsorbate by finite differences in our DFT code, 2 runs (127 atoms): 356 to 422 s each on 16 vCPUs (AMD EPYC)."]}